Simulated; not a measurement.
{"material": "amorphous SiO₂/largely crystalline HfO₂ with an oxide layer of 50% Al and 50% Tm", "family": "dipole layers between amorphous silica and largely crystalline hafnia", "design": {"dopant": "Tm", "codopant": "Al", "share": 50}, "added_cations_1e14_per_cm2": {"Al": 3.63, "Tm": 3.63}, "method": "Learned potentials made this structure. NEP89 quenched the two films, and PET-MAD relaxed them, and then, with every mass set to 25 u, melted the middle of the stack at 5000 K, held it at 3200 K for 4.5 ps, cooled it to 1400 K in 9 ps and then to 100 K, and relaxed it. r²SCAN in our DFT code at 500 eV (PAW, Γ point, dipole correction) then relaxed it for up to 12 steps, towards 0.12 eV/Å. Atoms tagged 0 stayed where the potentials put them, and those tagged 2 moved as one body. The undoped stacks' and crystalline oxides' values were calculated beforehand in our DFT code, with the same PAW files. A threshold shift is the vacuum step of a blank, which is the same stack with a layer of HfO₂, less this stack's. The learned potential is poor for open 4f shells, so it melted Lu in place of Tm, and only the DFT relaxation tells the two apart. There Tm is trivalent, with its 4f electrons held in the core, so their levels are left out of the gap.", "check_against_measurements": "This method missed its check: for six elements, differences between mean shifts were 0.32 V off, where 0.25 was allowed and predicting no change gives 0.44. That supports a large change's direction, and not its size. The other quantities are unchecked. Measured with Al alone, in other stacks: +40 mV for each 10¹⁴/cm² (Suarez-Segovia et al., IEEE Electron Device Letters), and +0.12 V for 0.56 nm of its oxide (Zheng et al., IEEE Transactions on Electron Devices, 2022). No measured shift was compared for Tm.", "limits": "There is no silicon channel, gate metal or fixed charge, and the layer was put at the interface by hand. The potentials have no explicit long-range electrostatics. PET-MAD's energies favour large dipoles more than r²SCAN's do, so it probably exaggerates differences between layers. The slab's free faces can set its gap. The melt's height is fixed by an assumed volume for each oxide, which the added thickness mostly repeats.", "note": "This is one small glass. Its step scatters from glass to glass by 0.6 to 1.2 V, depending on the layer, so only the mean of many is a prediction. A state's shares are as our DFT code divides it among the atoms, and another division would give other shares.", "caution": "Some of these results are doubtful; see the notes after them.", "zero_of_the_shifts": "The blank only adds HfO₂ to HfO₂, which should shift nothing, yet its vacuum step lies 0.26 ± 0.05 V from that of the stack with no layer, for an unknown cause. So the zero of these shifts is unsure by about that much, and those from the blank were mostly more negative than the measured ones. This layer's mean shift is negative from the blank and positive from the stack with no layer, so the calculation doesn't show which way it moves a threshold.", "threshold_shift_of_all_cells_V": {"mean": -0.088, "standard_error": 0.086, "cells": 127, "mean_from_the_stack_with_no_layer": 0.173}, "r2SCAN": {"vacuum_step_hafnia_less_silica_eV": -1.254, "slab_gap_eV": 4.469, "highest_filled_state_shares": {"Si": 0.0, "O": 0.95, "Hf": 0.05, "Al": 0.0, "Tm": 0.0}, "lowest_empty_state_shares": {"Si": 0.0, "O": 0.42, "Hf": 0.57, "Al": 0.01, "Tm": 0.0}, "threshold_shift_V": -0.373, "largest_force_left_eV_per_angstrom": 0.081, "dopants": {"Al": {"effective_coordination_number": 4.29, "oxygen_bond_angstrom": 1.827, "share_of_its_oxygens_on_Si": 0.25, "share_of_its_oxygens_on_Hf": 0.81}, "Tm": {"effective_coordination_number": 4.99, "oxygen_bond_angstrom": 2.203, "share_of_its_oxygens_on_Si": 0.47, "share_of_its_oxygens_on_Hf": 0.6}}, "Si_O_Si_bridges": 41, "oxygens_on_one_Si": 14, "O_O_bonds": 0}, "structure_from_the_learned_potentials": {"cell_angstrom": [10.5, 10.5, 29.0], "elements": "Si Si O O Si O O Si O Si Si Si O O O O Si Si O O O O Si O O O O O Si O Si O O O O O Si O Si O Si O O O O O O O O O Si O Si Si Si Si O Si O O O O O Si Si O O O O O O Si O O O O O O Hf O O O O O Hf O O Hf O Hf O O Hf O O O Hf Hf O Hf Hf O O Hf O O O O Hf Hf O Hf Hf Hf O O O O Hf O O O O O O O Hf O Hf Hf O O Hf O O O O Hf Hf Hf O Hf O O O O O O Al O Tm Al Tm O O Tm O O Al Al O O O Tm", "tags": "10011110111001011101001010100101101010011100011111101000111000010011101011221221211222222111112112122221121222212121111222111111212221212121112211111111111111111111", "positions_angstrom": [[5.118, 6.204, 16.142], [10.06, 7.42, 6.381], [2.42, 7.739, 7.52], [3.139, 8.137, 9.902], [10.137, 0.06, 14.047], [0.659, 3.357, 9.606], [2.491, 4.497, 14.907], [6.4, 3.985, 6.928], [6.711, 5.273, 10.604], [2.006, 1.188, 12.259], [8.142, 2.271, 11.51], [7.18, 6.887, 6.075], [9.618, 8.591, 7.433], [5.521, 2.04, 14.357], [2.889, 2.609, 8.444], [0.777, 9.253, 9.827], [0.352, 3.186, 11.195], [7.827, 4.631, 9.618], [6.654, 5.325, 5.985], [10.385, 4.648, 11.659], [2.307, 5.9, 5.724], [6.117, 7.909, 5.344], [5.143, 5.411, 11.009], [0.992, 3.598, 6.918], [4.23, 4.532, 10.005], [8.722, 7.001, 5.515], [0.961, 6.606, 10.103], [6.251, 1.048, 8.491], [8.091, 9.01, 7.798], [4.985, 4.734, 12.468], [3.432, 8.661, 8.37], [2.129, 0.731, 10.706], [0.877, 0.339, 13.043], [0.709, 1.144, 8.365], [9.559, 7.014, 11.874], [4.889, 4.062, 7.497], [10.119, 6.006, 10.783], [2.571, 5.163, 8.198], [4.986, 8.916, 5.969], [4.623, 9.255, 12.579], [1.552, 0.082, 9.315], [9.765, 2.018, 11.552], [0.806, 8.001, 5.477], [0.138, 6.085, 7.142], [6.625, 2.439, 6.346], [6.861, 9.447, 14.4], [8.117, 3.181, 10.19], [3.369, 1.294, 13.132], [9.41, 9.09, 13.46], [9.064, 5.648, 9.615], [5.508, 8.541, 11.463], [2.778, 10.134, 8.362], [1.622, 8.027, 10.554], [1.266, 2.675, 8.253], [3.678, 4.028, 8.564], [6.469, 0.862, 6.867], [5.013, 7.017, 11.16], [7.786, 8.471, 13.443], [5.151, 5.776, 17.76], [7.447, 4.266, 8.127], [7.717, 10.283, 6.81], [4.834, 8.659, 7.576], [3.55, 8.438, 5.283], [6.742, 0.104, 9.766], [1.484, 5.181, 6.972], [7.299, 7.582, 7.56], [1.642, 2.791, 12.114], [7.942, 9.616, 9.278], [7.562, 3.071, 12.78], [5.354, 0.035, 5.942], [7.25, 0.952, 11.072], [2.321, 7.546, 5.905], [5.399, 2.731, 17.95], [7.724, 4.368, 20.082], [3.688, 4.365, 23.666], [6.133, 7.86, 23.714], [8.06, 0.971, 19.998], [6.453, 6.108, 21.902], [7.57, 0.86, 22.182], [5.318, 4.967, 15.1], [3.732, 6.104, 21.706], [6.764, 0.64, 16.426], [3.028, 7.821, 19.929], [8.986, 9.607, 21.705], [7.57, 4.359, 22.188], [8.94, 7.86, 23.663], [3.686, 0.86, 23.657], [2.321, 7.857, 22.184], [6.128, 0.855, 23.707], [1.309, 4.12, 18.392], [4.8, 8.92, 17.852], [10.24, 4.574, 19.611], [8.9, 9.452, 19.624], [3.784, 7.075, 15.866], [8.934, 0.862, 23.658], [7.903, 2.76, 18.035], [1.804, 6.045, 15.839], [10.234, 6.107, 23.291], [7.819, 7.776, 20.15], [2.321, 4.359, 22.188], [4.986, 9.606, 23.285], [6.452, 2.61, 21.9], [1.206, 9.608, 21.904], [6.484, 4.366, 18.437], [2.59, 5.59, 17.802], [6.132, 4.355, 23.717], [1.536, 8.112, 12.166], [8.98, 2.613, 21.706], [4.983, 6.106, 23.293], [2.318, 0.86, 22.186], [3.731, 2.616, 21.707], [9.02, 6.23, 19.53], [7.573, 7.857, 22.187], [9.151, 2.802, 19.616], [1.202, 6.107, 21.896], [7.356, 9.658, 18.397], [0.242, 2.306, 18.524], [10.426, 10.354, 18.568], [6.797, 9.045, 16.535], [8.938, 4.365, 23.663], [3.734, 9.605, 21.701], [1.201, 2.608, 21.896], [8.77, 8.414, 16.436], [0.264, 10.228, 15.487], [2.346, 4.594, 20.09], [1.745, 8.028, 16.664], [4.904, 0.128, 13.971], [2.3, 0.596, 20.137], [10.233, 9.607, 23.293], [3.7, 5.925, 19.449], [0.883, 7.856, 23.713], [0.877, 0.86, 23.715], [4.983, 2.608, 23.292], [4.087, 9.847, 15.459], [0.881, 4.356, 23.714], [4.948, 4.276, 19.822], [3.69, 7.858, 23.656], [3.713, 9.713, 19.478], [10.232, 2.608, 23.29], [0.123, 9.04, 17.046], [7.921, 6.939, 13.959], [6.635, 1.134, 18.35], [6.457, 9.606, 21.894], [8.98, 6.11, 21.705], [5.548, 9.582, 10.195], [6.416, 7.155, 16.047], [8.007, 4.339, 15.194], [0.298, 6.826, 14.632], [4.195, 2.604, 19.428], [2.49, 10.148, 17.829], [6.959, 5.05, 13.524], [0.111, 7.662, 13.094], [8.901, 6.132, 15.915], [10.025, 7.827, 18.832], [8.004, 5.738, 17.903], [7.536, 2.253, 15.015], [4.973, 0.901, 19.58], [0.253, 5.172, 16.864], [1.532, 1.016, 18.607], [3.379, 8.828, 16.679], [7.065, 8.462, 11.996], [8.991, 1.13, 14.12], [2.683, 2.525, 18.447], [3.955, 3.502, 13.887]]}, "structure_after_r2SCAN": {"cell_angstrom": [10.5, 10.5, 29.0], "elements": "Si Si O O Si O O Si O Si Si Si O O O O Si Si O O O O Si O O O O O Si O Si O O O O O Si O Si O Si O O O O O O O O O Si O Si Si Si Si O Si O O O O O Si Si O O O O O O Si O O O O O O Hf O O O O O Hf O O Hf O Hf O O Hf O O O Hf Hf O Hf Hf O O Hf O O O O Hf Hf O Hf Hf Hf O O O O Hf O O O O O O O Hf O Hf Hf O O Hf O O O O Hf Hf Hf O Hf O O O O O O Al O Tm Al Tm O O Tm O O Al Al O O O Tm", "tags": "10011110111001011101001010100101101010011100011111101000111000010011101011221221211222222111112112122221121222212121111222111111212221212121112211111111111111111111", "positions_angstrom": [[5.156, 6.097, 16.083], [10.06, 7.42, 6.381], [2.42, 7.739, 7.52], [3.15, 8.121, 9.893], [10.161, -0.004, 14.034], [0.679, 3.352, 9.616], [2.518, 4.364, 14.916], [6.4, 3.985, 6.928], [6.755, 5.166, 10.661], [2.027, 1.146, 12.246], [8.183, 2.226, 11.491], [7.18, 6.887, 6.075], [9.618, 8.591, 7.433], [5.567, 1.945, 14.311], [2.889, 2.609, 8.444], [0.782, 9.23, 9.814], [0.384, 3.159, 11.203], [7.857, 4.573, 9.621], [6.654, 5.325, 5.985], [10.413, 4.623, 11.666], [2.307, 5.9, 5.724], [6.117, 7.909, 5.344], [5.171, 5.377, 10.993], [0.992, 3.598, 6.918], [4.254, 4.508, 9.995], [8.722, 7.001, 5.515], [0.986, 6.576, 10.083], [6.251, 1.048, 8.491], [8.091, 9.01, 7.798], [4.976, 4.739, 12.458], [3.432, 8.661, 8.37], [2.137, 0.709, 10.69], [0.892, 0.312, 13.031], [0.709, 1.144, 8.365], [9.586, 6.991, 11.837], [4.889, 4.062, 7.497], [10.15, 5.969, 10.764], [2.571, 5.163, 8.198], [4.986, 8.916, 5.969], [4.669, 9.158, 12.557], [1.544, 0.071, 9.307], [9.803, 1.984, 11.55], [0.806, 8.001, 5.477], [0.138, 6.085, 7.142], [6.625, 2.439, 6.346], [6.895, 9.367, 14.347], [8.174, 3.113, 10.149], [3.404, 1.211, 13.093], [9.448, 9.036, 13.43], [9.085, 5.598, 9.612], [5.556, 8.502, 11.414], [2.778, 10.134, 8.362], [1.634, 8.006, 10.537], [1.266, 2.675, 8.253], [3.678, 4.028, 8.564], [6.469, 0.862, 6.867], [5.082, 6.986, 11.052], [7.832, 8.416, 13.384], [5.188, 5.672, 17.697], [7.447, 4.266, 8.127], [7.717, 10.283, 6.81], [4.834, 8.659, 7.576], [3.55, 8.438, 5.283], [6.751, 0.099, 9.757], [1.484, 5.181, 6.972], [7.299, 7.582, 7.56], [1.68, 2.757, 12.116], [7.956, 9.616, 9.275], [7.6, 3.021, 12.758], [5.354, 0.035, 5.942], [7.266, 0.925, 11.069], [2.321, 7.546, 5.905], [5.435, 2.616, 17.876], [7.761, 4.24, 20.011], [3.741, 4.243, 23.602], [6.186, 7.737, 23.65], [8.095, 0.857, 19.933], [6.506, 5.985, 21.838], [7.622, 0.737, 22.118], [5.357, 4.845, 15.065], [3.785, 5.982, 21.642], [6.782, 0.522, 16.373], [3.044, 7.703, 19.881], [9.039, 9.485, 21.641], [7.623, 4.236, 22.124], [8.993, 7.738, 23.598], [3.74, 0.738, 23.593], [2.374, 7.734, 22.119], [6.181, 0.733, 23.643], [1.345, 4.016, 18.331], [4.801, 8.796, 17.799], [10.274, 4.45, 19.548], [8.922, 9.333, 19.563], [3.822, 6.96, 15.784], [8.987, 0.739, 23.594], [7.934, 2.64, 17.946], [1.837, 5.944, 15.784], [10.287, 5.985, 23.227], [7.859, 7.649, 20.083], [2.374, 4.236, 22.124], [5.039, 9.483, 23.221], [6.504, 2.487, 21.835], [1.259, 9.486, 21.84], [6.521, 4.254, 18.363], [2.622, 5.489, 17.744], [6.185, 4.232, 23.653], [1.561, 8.08, 12.149], [9.033, 2.49, 21.641], [5.036, 5.984, 23.229], [2.371, 0.737, 22.122], [3.784, 2.493, 21.643], [9.067, 6.111, 19.463], [7.626, 7.735, 22.123], [9.179, 2.685, 19.544], [1.255, 5.985, 21.832], [7.38, 9.541, 18.345], [0.268, 2.198, 18.453], [10.452, 10.252, 18.54], [6.878, 8.933, 16.47], [8.991, 4.243, 23.599], [3.787, 9.483, 21.637], [1.254, 2.486, 21.832], [8.831, 8.323, 16.392], [0.3, 10.148, 15.466], [2.387, 4.485, 20.02], [1.789, 7.913, 16.616], [4.933, 0.04, 13.942], [2.327, 0.479, 20.071], [10.286, 9.484, 23.228], [3.732, 5.817, 19.383], [0.936, 7.733, 23.649], [0.93, 0.737, 23.651], [5.036, 2.486, 23.228], [4.087, 9.756, 15.405], [0.934, 4.233, 23.65], [4.99, 4.159, 19.749], [3.743, 7.736, 23.592], [3.725, 9.595, 19.41], [10.285, 2.486, 23.226], [0.198, 8.951, 17.022], [7.975, 6.893, 13.907], [6.658, 1.012, 18.29], [6.51, 9.484, 21.83], [9.033, 5.987, 21.641], [5.561, 9.573, 10.173], [6.454, 7.049, 15.983], [8.031, 4.298, 15.137], [0.34, 6.742, 14.581], [4.24, 2.494, 19.341], [2.486, 10.032, 17.762], [6.99, 5.006, 13.458], [0.144, 7.609, 13.066], [8.952, 6.057, 15.867], [10.066, 7.711, 18.768], [8.039, 5.631, 17.851], [7.558, 2.2, 15.018], [4.997, 0.786, 19.508], [0.282, 5.088, 16.812], [1.562, 0.918, 18.547], [3.41, 8.711, 16.612], [7.118, 8.427, 11.934], [9.001, 1.049, 14.114], [2.722, 2.41, 18.381], [3.992, 3.414, 13.861]]}, "notes_on_the_results": {"known_limit": "Where our DFT code holds a lanthanide's 4f shell in the core, it uses pslibrary's PAW files with an added f projector. That projector was set by agreement with VASP, so a repeat in VASP isn't wholly independent. "}, "run_times": ["melt and quench of 2 cells with the learned potential PET-MAD, 64 runs (164 atoms): 3,037 to 5,929 s each on 4 vCPUs (AMD EPYC, Intel Xeon).", "r²SCAN relaxation in our DFT code, 127 runs (164 atoms): 94 to 840 s each on 16 vCPUs (AMD EPYC, Intel Xeon).", "HSE06 single point in our DFT code, 4 runs (164 atoms): 530 to 1,198 s each on 16 vCPUs (AMD EPYC, Intel Xeon)."]}